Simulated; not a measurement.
{"formula": "Sr3LaMn4O12", "space_group": "P-42m", "property": "magnetic moments under pressure", "method": {"name": "r²SCAN+U (U = 1.7 eV on Mn), from cells of slightly less and more volume with the shape and atoms relaxed, at 0 K", "program": "dft", "known_error": "In our tests of r²SCAN on three strongly magnetic metals, the net moment's fall with pressure was within 12% of the measured one in two of them, but three times too small in YFe₂, and in 29 crystals whose d ln m/d ln V was 1 or more, another meta-GGA found no magnetic order in half, and typically differed by a factor of two in the rest."}, "notes": ["The remaining notes are on the crystal's structure and ground state.", "r²SCAN+U can choose the wrong magnetic order, or give one to a crystal that really has none."], "caution": "Some of these results are doubtful; see the notes after them.", "structure": {"cell": {"a": 5.404, "c": 7.729}, "sites": [["Sr", "1a", 0, 0, 0], ["Sr", "1b", 0.5, 0.5, 0.5], ["Sr", "1c", 0, 0, 0.5], ["La", "1d", 0.5, 0.5, 0], ["Mn", "4m", 0, 0.5, 0.2518], ["O", "2e", 0.5, 0, 0], ["O", "2f", 0.5, 0, 0.5], ["O", "4n", 0.2306, 0.2306, 0.2464], ["O", "4n", 0.2757, 0.2757, 0.7563]], "relaxed_in": "r²SCAN+U (U = 1.7 eV on Mn)", "starting_structure": "a calculated one from the Alexandria database"}, "values": {"log_moment_slope_with_log_volume": 0.58, "hydrostatic_bulk_modulus_GPa": 178}, "ground_state": {"method": "r²SCAN+U", "program": "dft", "energy_above_hull_meV_per_atom": 10, "magnetic_order": "ferromagnetic", "kind_of_order_is_decided_in_this_method": false}, "notes_on_the_results": {"notes": ["With 2% less and more volume (steps of 0.02 in ln V), and the shape and atoms relaxed, in the same magnetic order, the pressure changes by +3.74 and −3.39 GPa, which is a bulk modulus of 178 GPa. Each 1% of volume changes a by 0.31% and c by 0.39%.", "The integral of the spin density's size, which is 0.73 μB per atom, changes by −1.10% when squeezed and by +1.23% when stretched, so d ln m/d ln V is 0.58. The net moment doesn't change.", "Its elastic constants didn't settle whether the structure is mechanically stable, and these results are for it with its symmetry kept.", "The remaining notes are on the crystal's structure and ground state.", "The magnetic order is undecided, since the lowest states are too close to rank with confidence.", "The crystal comes out as a metal with its U, which suits insulators: a U favours moments, and an order of charges or orbitals that would open a gap can be missed."]}, "run_times": {"this_property": ["r²SCAN+U relaxation in a fixed cell, 7 runs (20 atoms, 392 k-points, spin-polarised): from 30 s (2 steps) to 2.5 min (4 steps) on 16 vCPUs, summing to 10 min."]}}